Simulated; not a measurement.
{"formula": "Rb2KPuF6", "space_group": "C2/m", "property": "relaxed structure and formation energy", "method": {"name": "r²SCAN", "program": "dft", "known_error": "On compounds of Pa to Cm in our tests, with or without rVV10, it missed over 50 measured formation enthalpies by 0.07 to 0.08 eV per atom and 147 volumes by 2.2% on average."}, "notes": ["A learned potential took the relaxation's first steps, and DFT finished it. No distortion of lower symmetry was looked for, except any that an order of spins or orbitals brings, so the crystal may be unstable against one.", "The values with spin–orbit coupling rest on a further run, with no atom moved and the spins started along c. All the others leave it out. With Pa to Cm we haven't tested the coupling's effect on the formation energy against measurement, and it can differ much between functionals and between programs.", "The hull is built from a list of measured and predicted phases of these elements, in the same method. Most of those were relaxed by a learned potential and then loosely by DFT, which in a few left the potential's cell as it was.", "In our tests the cohesive energies of Th to Cm missed by up to 1 eV per atom.", "The density takes Pu's mass number as 244.", "A label such as F1 counts that element's sites, in the structure's order.", "The formation energy is relative to bcc Rb, bcc K, distorted δ-Pu (not its usual form, antiferromagnetic in r²SCAN, unlike the real metal) and F₂ molecules.", "Our list of phases has no other structure of this formula, so none was compared.", "A partly filled 5f shell has several states in r²SCAN, and a calculation can end in one that is up to 0.1 eV per atom above the lowest, with another gap and another ranking of the magnetic orders.", "The moments on plutonium are the spins alone, without the orbital moment, which opposes the spin and is usually as large or larger. The real moments on plutonium, and their order, may be quite different, or they may vanish. With five 5f electrons plutonium's real moment is about 1 μB at most, and with six it is zero, so a larger spin here doesn't mean a larger real moment.", "Plutonium has no stable isotope, so this crystal is radioactive.", "With spin–orbit coupling a gap in r²SCAN is usually too narrow, so it needn't be nearer the real one than the gap without.", "r²SCAN can choose the wrong magnetic order, or give one to a crystal that really has none."], "caution": "Some of these results are doubtful; see the notes after them.", "values": {"formation_energy_eV_per_atom": -3.406, "energy_above_hull_meV_per_atom": 36, "cohesive_energy_eV_per_atom": 4.49, "band_gap_eV": 1.34, "gap_is_direct": true, "least_direct_gap_eV": 1.34, "density_g_per_cm3": 4.51, "volume_Å3_per_atom": 20.91, "magnetic_order": "ferromagnetic", "kind_of_order_is_decided_in_this_method": false, "net_moment_μB_per_formula_unit": 5.0, "formation_energy_with_spin_orbit_eV_per_atom": -3.392, "band_gap_with_spin_orbit_eV": 1.16, "dimensions_of_bonding": 3, "is_polar": false, "nearest_neighbours_Å": {"Pu–F": 2.27, "K–F": 2.59, "Rb–F": 2.78}, "neighbours": {"Rb": "7 F (5 at 2.78 to 2.88 and 2 at 3.40 Å) [5 more F at 3.83 to 3.94 Å]", "K": "6 F (4 at 2.59 and 2 at 2.64 Å) [KF₆ octahedron, angles 84 to 96°]", "Pu": "6 F (4 at 2.27 and 2 at 2.31 Å) [PuF₆ octahedron, angles 86 to 94°]", "F1": "1 Pu at 2.31 Å, 1 K at 2.64 Å and 3 Rb (1 at 2.78 and 2 at 3.40 Å)", "F2": "1 Pu at 2.27 Å, 1 K at 2.59 Å and 2 Rb at 2.85 and 2.88 Å"}, "shortest_distances_of_other_pairs_Å": {"Rb–Pu": 3.99}, "lowest_mixture_of_other_formulas": [{"formula": "Rb2PuF5", "space_group": "Pnma", "share_of_atoms": 0.8, "formation_energy_eV_per_atom": -3.571, "structure_is_from": "Alexandria"}, {"formula": "KF", "space_group": "Fm-3m", "share_of_atoms": 0.2, "formation_energy_eV_per_atom": -2.929, "structure_is_from": "the Materials Project"}], "energy_above_that_mixture_meV_per_atom": 36}, "structure": {"cell": {"a": 11.645, "b": 6.574, "c": 6.71, "beta": 125.48}, "sites": [["Rb", "4i", 0.25, 0, 0.7696], ["K", "2a", 0, 0, 0], ["Pu", "2d", 0, 0.5, 0.5], ["F", "4i", 0.2682, 0, 0.3742], ["F", "8j", 0.065, 0.2639, 0.7951]], "relaxed_in": "r²SCAN", "before_relaxation": {"source": "a calculated one from the Alexandria database", "space_group": "C2/m", "cell": {"a": 11.697, "b": 6.729, "c": 6.786, "beta": 125.16}, "sites": [["Rb", "4i", 0.2509, 0, 0.7734], ["K", "2a", 0, 0, 0], ["Pu", "2d", 0, 0.5, 0.5], ["F", "4i", 0.2729, 0, 0.3809], ["F", "8j", 0.0639, 0.2667, 0.7943]]}}, "notes_on_the_results": {"notes": ["The lowest orders that were compared lie within 1 meV per magnetic atom of each other, so in this method the crystal would order only below about 10 K, if at all, unless other pairs of spins couple more strongly.", "The magnetic order is undecided, since the lowest states are too close to rank with confidence.", "The band gap is direct, at the zone-boundary point k = (1, 0, −0.5). Both edges of the gap belong to the majority spin. The valence bands are as high at the zone-boundary point k = (1, 0, 0), to within 0.01 eV. The conduction bands are as low at the zone-boundary point k = (0, 0, 0.5), to within 0.01 eV. r²SCAN puts the filled 5f levels of plutonium too high and the empty ones too low, so the real gap may be much wider than r²SCAN's, as it was by 1.5 to 2 eV in our tests of three dioxides. Here k is in the reciprocal axes of the conventional cell."]}, "run_times": {"relaxation_and_ground_state": ["The learned potential PET-OMat, first guess at the structure, which DFT may not use (10 atoms): 10 s on 4 vCPUs (AMD EPYC).", "r²SCAN single point, 7 runs (spin-polarised): from 35 s (10 atoms, 48 k-points) to 72 s (20 atoms, 24 k-points, light settings) on 4 vCPUs (Intel Xeon), summing to 6.3 min.", "r²SCAN single point, 4 runs (spin-polarised): from 23 s (20 atoms, 24 k-points, light settings) to 38 s (20 atoms, 96 k-points) on 16 vCPUs, summing to 2.0 min.", "r²SCAN relaxation (10 atoms, 48 k-points, spin-polarised, 6 steps): 62 s on 16 vCPUs (Intel Xeon).", "r²SCAN single point with band energies, 2 runs (10 atoms, 192 k-points, spin-polarised): 36 s (bands at 91 k-points) and 40 s (bands at 41 k-points) on 16 vCPUs (Intel Xeon).", "r²SCAN single point with band energies (10 atoms, 3×3×3 k-mesh, bands at 16 k-points, spin-polarised): 41 s on 4 vCPUs (Intel Xeon).", "r²SCAN+SOC single point with band energies, 2 runs (10 atoms, 3×3×3 k-mesh): 54 s (bands at 16 k-points) and 4.1 min (with a search for the band edges over many further k-points) on 16 vCPUs (Intel Xeon).", "Together these used 3.0 vCPU-hours."]}}